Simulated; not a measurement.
{"formula": "PdAu2Sn4", "space_group": "R-3m", "property": "plasma frequency and Fermi velocity", "method": {"name": "r²SCAN", "program": "The DFT code and BoltzTraP2 26.3.1", "known_error": "In our tests on 28 metals, its plasma frequencies missed the measured ones by 13% in the median and were mostly too high, most of all in the magnets Fe and FeSn, at 1.7 and 2.6 times the measured."}, "notes": ["BoltzTraP2 interpolated the bands from 7453 irreducible k-points. The sums over the Fermi surface are at 300 K, without spin–orbit coupling. The plasma frequency is Drude's, unscreened. All electrons are taken to have one mean free path λ, which isn't calculated. Correlations that make electrons heavier are left out."], "caution": "The crystal's structure or ground state is in some doubt; see the notes after the results.", "values": {"plasma_frequency_eV": 6.17, "rms_fermi_velocity_1e5_m_per_s": 8.66, "resistivity_times_mean_free_path_1e-16_ohm_m2": 12.4, "lowest_plasma_frequency_eV": 5.56, "highest_plasma_frequency_eV": 6.46, "resistivity_times_mean_free_path_along_best_axis_1e-16_ohm_m2": 11.3, "resistivity_times_mean_free_path_along_worst_axis_1e-16_ohm_m2": 15.3}, "structure": {"cell": {"a": 4.436, "c": 28.334}, "sites": [["Pd", "3a", 0, 0, 0], ["Au", "6c", 0, 0, 0.0974], ["Sn", "6c", 0, 0, 0.2008], ["Sn", "6c", 0, 0, 0.3743]], "relaxed_in": "r²SCAN", "starting_structure": "a calculated one from the Alexandria database"}, "ground_state": {"method": "r²SCAN", "program": "dft", "energy_above_hull_meV_per_atom": 45, "magnetic_order": "none"}, "notes_on_the_results": {"notes": ["The plasma frequency is 6.46 eV in the ab plane and 5.56 along c, with a root mean square of 6.17. On their own k-mesh, these sums have 0.45 states per eV and atom at the Fermi level.", "The resistivity times λ is 11.3 × 10⁻¹⁶ Ω m² in the ab plane and 15.3 along c, with a harmonic mean of 12.4.", "The remaining notes are on the crystal's structure and ground state.", "The crystal's relaxation began in space group C2/m with 7 atoms in the primitive cell, and ended within 0.03 Å of the higher symmetry of space group R-3m.", "The crystal lies 45 meV per atom above another structure of this formula, one from Alexandria in space group C2/m."]}, "run_times": {"this_property": ["r²SCAN single point with band energies, 14 runs (7 atoms, 300 k-points): from 12 s (bands at 138 k-points) to 52 s (bands at 1,490 k-points) on 16 vCPUs (Intel Xeon), summing to 6.1 min.", "BoltzTraP2, band interpolation and Boltzmann transport, 4 runs (7 atoms, 7 bands): from 15 s (138 irreducible k-points) to 50 s (2,625 irreducible k-points) on 4 vCPUs (AMD EPYC), summing to 1.8 min.", "BoltzTraP2, band interpolation and Boltzmann transport (7 atoms, 7 bands, 7,453 irreducible k-points): 2.1 min on 32 vCPUs (AMD EPYC).", "Together these used 2.9 vCPU-hours."]}}